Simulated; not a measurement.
{"property": "adsorption energy", "adsorbate": "SiMe3Cl", "adsorbate_name": "chlorotrimethylsilane", "adsorbate_formula": "C3H9ClSi", "surface": "bare β-Mo₂N(001)", "series": ["Adsorption of trimethylsilyl compounds, Me3SiX, on bare β-Mo₂N(001), changing the group X", "Adsorption of SiMe3Cl on the bare (100) faces of cubic nitrides and carbides, changing the compound"], "definition": "The energy of the slab with one adsorbate, less those of the relaxed clean slab and the free adsorbate, so that a negative one means binding. It has no zero-point, thermal or spin–orbit term.", "method": "Plane-wave PAW DFT, with a dipole correction and Gaussian smearing of 0.2 eV, extrapolated to none. r²SCAN+rVV10 relaxed the slabs at a cutoff of 570 eV with a shifted 2×2 mesh, and their energies are single points with a Γ-centred 3×3 mesh. rev-vdW-DF2 and vdW-DF2 each relaxed the lowest structure and its references again, with no search of its own (so a looser form may be lower in it) and with the slab scaled to its own lattice, at 510 eV (570 for vdW-DF2). The free adsorbate is in a box, at Γ with 0.01 eV of smearing, relaxed from a conformer that the learned potential OrbMol chose. The DFT code's cutoffs are the middle of a smooth edge, and its single points have its search for lower electronic states. The slab's runs have no spin, though r²SCAN+rVV10 would lower the clean one's free energy at this smearing by 0.04 eV by making it magnetic, which is probably an artefact.", "slab": "The slab was cut from the bulk crystal, with 4 atomic layers. The lowest 2 are held at the bulk's places. The best arrangements from annealing with the learned potential PET-MAD-S were at most 0.01 eV lower in DFT. Its cell has 64 Mo and 32 N, and one adsorbate on one side, which is 0.69 per nm².", "search": "The learned potential PET-MAD with D3 and another learned potential proposed poses from 240 starts and 48 further moves. DFT took a few steps in 13 trials, and went on to relax 5. The search was for the whole molecule, and didn't look for its reactions, whose products may lie much lower. Starts were put in contact, so a barrier may lie between the gas and a structure here.", "known_errors": "Against 5 measured energies of small molecules on RuO₂, IrO₂ and TiN, r²SCAN+rVV10 failed our check. It missed them by 0.47 eV on average (41% of their mean), mostly binding too strongly. The other methods' errors in the energies were 31% in rev-vdW-DF2, 17% in vdW-DF2 and 36% in RPBE. None of those adsorbates had Cl or Si. Against the RPA on its own structures, on Cu, Ru, Mo and TiN, r²SCAN+rVV10 bound molecules more strongly by 0.42 eV on average (44%, in 38 cases), and atoms and radicals by 0.45 eV (12%, in 17). rev-vdW-DF2 did so by 21% and 13%. In 70 random cases, two searches that were at least as thorough as this one differed by over 0.05 eV in five (by up to 1.2 eV, or about 50%), and in a sixth only one of them found a minimum with the molecule whole. So a lower structure is missed in a few per cent or more. In 25 cases, 1.3 to 2 times the area moved the energy by 0.02 eV on average (1%), and 0.19 at most. On ten metallic faces two more held layers moved CO's and O's energies by 0.06 eV on average (2%), and by 0.13 at most.", "notes": ["The energies here count from a higher, metastable form."], "adsorption_energy_eV": {"r²SCAN+rVV10": -0.91, "rev-vdW-DF2": -0.77, "vdW-DF2": -0.62}, "agreement": "The 3 functionals agree on the sign. They span 0.29 eV, or 32% of r²SCAN+rVV10's value.", "lower_product_from_another_start": {"about": "So in r²SCAN+rVV10 the whole adsorbate is at best metastable. The barrier to this wasn't calculated and may be high, and other products may lie lower.", "binding": "It is split into C3H9Si (bonded to the surface's Mo) and Cl (bonded to the surface's Mo). Within the adsorbate 1 Si–Cl bond opened.", "energy_from_the_same_zero_eV": {"r²SCAN+rVV10": -2.27, "rev-vdW-DF2": -1.95, "vdW-DF2": -1.27}}, "log10_of_the_desorption_rate_per_s": {"about": "Only an estimate, which takes the binding energy for the barrier. Its prefactor of 1e16 per second is assumed, and could be off by two or three powers of ten. Each 0.1 eV of error in the energy is about another, and r²SCAN+rVV10 mostly binds too strongly, so the true rate is probably higher, and may lie outside the range. A reaction may come first.", "150 °C": {"r²SCAN+rVV10": 5, "range_over_the_functionals": [5, 9]}, "300 °C": {"r²SCAN+rVV10": 8, "range_over_the_functionals": [8, 11]}}, "in_r²SCAN+rVV10": {"geometry": {"about": "A bond here is a distance within 0.4 Å of the sum of two covalent radii, or 0.3 Å with H.", "binding": "Its Cl is bonded to 1 Mo of the surface.", "bonds_to_the_surface": {"adsorbate Cl (which had bonds to 1 Si) to surface Mo (which had 3 N among its neighbours)": {"ang": [2.67], "bond_index_ICOBI": [0.26]}}, "height_of_its_lowest_Cl_over_the_outermost_Mo_and_N_ang": 2.54, "its_most_changed_bonds_free_and_adsorbed_ang": {"Si–Cl": [[2.081, 2.127]], "C–H": [[1.091, 1.103], [1.091, 1.096], [1.091, 1.094], [1.093, 1.094]]}, "largest_move_in_the_slab_but_for_H_ang": {"N": 0.06}, "shortest_distance_to_its_periodic_images_ang": 8.05}, "parts_of_the_energy_eV": {"straining_the_slab": 0.07, "straining_the_adsorbate": 0.06, "joining_the_two_in_those_shapes": -1.04}, "rVV10's_term_within_the_whole_eV": -0.48, "bader_charges_e": {"net_on_the_adsorbate's_atoms": -0.05, "at_its_closest_bonds_before_and_after": {"adsorbate Cl (which had bonds to 1 Si)": [-0.81, -0.8], "surface Mo (which had 3 N among its neighbours)": [0.94, 0.99]}}, "dipole_of_the_free_adsorbate_debye": 2.26, "work_function_clean_and_covered_eV": [3.79, 3.02], "d_band_centre_of_the_clean_site_from_the_fermi_level_eV": {"Mo": -0.35}, "structure": {"about": "In Å, from the slab's nearest atom, with z along the outward normal.", "cell_ang": [[12.014, 0.0, 0.0], [0.0, 12.014, 0.0], [0.0, 0.0, 27.0]], "adsorbate": ["Si 1.69 0.68 3.86", "C 0.12 0.08 3.07", "H -0.72 0.09 3.77", "H -0.16 0.77 2.26", "H 0.22 -0.94 2.69", "C 1.89 2.52 3.76", "H 1.09 3.02 4.31", "H 2.85 2.85 4.17", "H 1.83 2.86 2.72", "C 1.92 0.01 5.58", "H 2.90 0.28 5.98", "H 1.16 0.42 6.24", "H 1.84 -1.08 5.59", "Cl 3.29 -0.19 2.76"], "nearest_atoms_of_the_slab": ["Mo 0.00 0.00 0.00", "N -1.51 1.52 0.36", "Mo 3.03 0.00 0.11", "N 1.50 -1.52 0.32", "N 1.51 4.52 0.38", "Mo 3.02 3.02 -0.03", "Mo 0.01 3.02 0.07", "N 4.53 1.53 0.32", "Mo -0.02 -3.04 0.07", "Mo -3.01 0.00 0.07"]}}, "as_the_other_functionals_relaxed_it": {"rev-vdW-DF2": {"lattice_longer_by_percent": 0.3, "bond_from_its_Cl_to_Mo_ang": 2.65}, "vdW-DF2": {"lattice_longer_by_percent": 2.9, "bond_from_its_Cl_to_Mo_ang": 2.8}}, "orbital_levels_from_the_vacuum_eV": {"about": "An empty level within 1.2 eV of the vacuum is left out.", "r²SCAN+rVV10": {"free_adsorbate": {"highest_filled": -7.3}}}, "runs_below": "They are those on the slab with its adsorbate, and any that ran out of memory. The references' had like inputs, and are left out with their warnings. The first steps were stopped after six on purpose, which the DFT code can call a failure.", "run_times": ["relaxations with a learned potential, and not DFT (110 atoms): 42 s on one shared H100.", "search for poses with the learned potential PET-MAD-S 1.6.0 and D3 (110 atoms): 1,187 s on 16 vCPUs (AMD EPYC).", "r²SCAN+rVV10 first steps from several poses in the DFT code, 4 runs (110 atoms): 953 to 3,534 s each on 8 vCPUs (Intel Xeon).", "r²SCAN+rVV10 relaxation, 5 runs (110 atoms): 131 to 743 s each on 8 vCPUs (AMD EPYC, Intel Xeon).", "r²SCAN+rVV10 single point, 4 runs (110 atoms): 279 to 1,854 s each on 16 vCPUs (AMD EPYC, Intel Xeon).", "rev-vdW-DF2 relaxation, 2 runs (110 atoms): 841 to 1,263 s each on 8 vCPUs (AMD EPYC, Intel Xeon).", "rev-vdW-DF2 single point, 2 runs (110 atoms): 112 to 160 s each on 16 vCPUs (AMD EPYC, Intel Xeon).", "vdW-DF2 relaxation, 2 runs (110 atoms): 1,287 to 4,459 s each on 8 vCPUs (AMD EPYC, Intel Xeon).", "vdW-DF2 single point, 2 runs (110 atoms): 98 to 161 s each on 16 vCPUs (AMD EPYC)."]}